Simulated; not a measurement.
{"formula": "Pb2I3Cl", "space_group": "P-3m1", "property": "orbital make-up of the electronic states", "method": {"name": "r²SCAN+rVV10, with Löwdin's projections of the states", "program": "our DFT code", "known_error": "In our tests on 61 crystals, our DFT code and VASP agreed within 0.05 eV on a centre and 1 point on a share nine times in ten, but another choice of orbitals often changes a share by 10 to 60% of itself, and typically moves a centre by 0.1 eV, or by 0.3 for an early metal's d and 0.7 for a metal's p."}, "notes": ["Our DFT code projects the states on free atoms' orbitals, made orthogonal by Löwdin's method, and our own script averages over energy, so counts and shares are approximate.", "A shell's centre is the mean energy of the middle 80% of its filled states, over all its element's atoms, and its marks are the means around their 10% and 90% points. Its count includes its share of the bonds, so a formally empty shell has one too.", "Energies are from the valence-band top, and states are counted down to −17 eV. A shell may have gaps between its marks, so its centre is a mean and needn't be a level. Weight in a distant band can pull a mark far out, and the centre too.", "The shares of the highest filled and the lowest empty state are means over any states that are degenerate with them. Those within 0.3 eV can differ, since a flatter band nearby can outweigh that state.", "The rest of the states lies in shells that aren't named, such as most elements' outer s, or in no orbital, as between the atoms.", "These states are calculated without spin–orbit coupling, which would split I 5p and Pb 6p.", "The remaining notes are on the crystal's structure and ground state.", "Without spin–orbit coupling, the gap in r²SCAN+rVV10 of a halide of Tl or Pb is typically about 10% too narrow.", "With spin–orbit coupling a gap in r²SCAN+rVV10 is usually too narrow, so it needn't be nearer the real one than the gap without."], "structure": {"cell": {"a": 8.959, "c": 6.999}, "sites": [["Pb", "1a", 0, 0, 0], ["Pb", "3e", 0.5, 0, 0], ["I", "6i", 0.1667, 0.8333, 0.2761], ["Cl", "2d", "1/3", "2/3", 0.8014]], "relaxed_in": "r²SCAN+rVV10", "starting_structure": "a calculated one from the Alexandria database"}, "values": {"filled_shells": {"Pb 6s": {"electrons_per_atom": 2.0, "centre_eV": -6.81, "lower_mark_eV": -8.3, "upper_mark_eV": -1.0}, "Pb 6p": {"electrons_per_atom": 1.5, "centre_eV": null, "lower_mark_eV": null, "upper_mark_eV": -1.5}, "I 5p": {"electrons_per_atom": 5.3, "centre_eV": -1.48, "lower_mark_eV": -3.0, "upper_mark_eV": -0.4}, "Cl 3p": {"electrons_per_atom": 5.5, "centre_eV": -2.49, "lower_mark_eV": -3.7, "upper_mark_eV": -1.5}}, "shares_within_0.3_eV_of_the_valence_band_top_percent": {"I 5p": 82, "Pb 6s": 13, "Cl 3p": 3, "Pb 6p": 1, "the rest": 1}, "shares_within_0.3_eV_of_the_conduction_band_bottom_percent": {"Pb 6p": 82, "Cl 3p": 3, "I 5p": 2, "the rest": 13}, "shares_of_the_highest_filled_state_percent": {"I 5p": 83, "Pb 6s": 14, "Cl 3p": 2, "the rest": 1}, "shares_of_the_lowest_empty_state_percent": {"Pb 6p": 84, "Cl 3p": 1, "the rest": 15}}, "ground_state": {"method": "r²SCAN+rVV10", "program": "our DFT code", "energy_above_hull_meV_per_atom": 42, "magnetic_order": "none"}, "notes_on_the_results": {"notes": ["Part of Pb 6p lies far down, among the s bands, which pull its lower mark down to −12.1 eV, and can pull its centre too, which comes out at −3.45 eV, so neither is given as a value."]}, "run_times": {"this_property": ["Our DFT code, r²SCAN+rVV10 single point with density of states (12 atoms, 4×4×4 k-mesh, 392-point k-mesh for the density of states): 39 s on 16 vCPUs (Intel Xeon)."]}}